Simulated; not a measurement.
{"formula": "BaNbVO6", "space_group": "P3", "property": "band gap under pressure", "method": {"name": "r²SCAN, from cells of slightly less and more volume with the shape and atoms relaxed, at 0 K", "program": "dft", "known_error": "In our tests of r²SCAN on nine mostly stiff crystals without moments, the gap's dE/d ln V was on average 1.0 eV from the measured one and its dE/dP 7 meV per GPa, though a soft crystal's error per GPa can be many times that."}, "notes": ["The remaining notes are on the crystal's structure and ground state.", "In our tests on thirteen oxides of pentavalent V, the gap in r²SCAN was from 13% narrower than the measured one to 30% wider, and more often wider."], "caution": "Some of these results are doubtful; see the notes after them.", "values": {"gap_slope_with_pressure_meV_per_GPa": -11.8, "gap_slope_with_log_volume_eV": 0.95, "least_direct_gap_slope_with_log_volume_eV": 0.64, "hydrostatic_bulk_modulus_GPa": 79.9}, "structure": {"cell": {"a": 5.203, "c": 5.691}, "sites": [["Ba", "1a", 0, 0, 0], ["Nb", "1b", "1/3", "2/3", 0.4543], ["V", "1c", "2/3", "1/3", 0.5493], ["O", "3d", 0.3961, 0.0156, 0.3083], ["O", "3d", 0.4084, 0.397, 0.6957]], "relaxed_in": "r²SCAN", "starting_structure": "a calculated one from the Alexandria database"}, "ground_state": {"method": "r²SCAN", "program": "dft", "energy_above_hull_meV_per_atom": 58, "band_gap_eV": 3.04, "magnetic_order": "none"}, "notes_on_the_results": {"notes": ["With 2% less and more volume (steps of 0.02 in ln V), and the shape and atoms relaxed, the pressure changes by +1.65 and −1.54 GPa, which is a bulk modulus of 79.9 GPa. Each 1% of volume changes a by 0.17% and c by 0.65%.", "The r²SCAN gap changes by −16 meV when squeezed and by +21 meV when stretched, so dE/d ln V is 0.95 eV and dE/dP is −11.8 meV per GPa.", "The least direct gap changes by −11 meV when squeezed and by +14 meV when stretched, so its dE/d ln V is 0.64 eV and its dE/dP is −8.0 meV per GPa.", "A slope of under 1 eV in the volume is within the method's error, so even its sign is unsure."]}, "run_times": {"this_property": ["r²SCAN relaxation in a fixed cell, 7 runs (9 atoms, 7×7×7 k-mesh): from 8 s (2 steps) to 16 s (6 steps) on 16 vCPUs (AMD EPYC), summing to 91 s.", "r²SCAN single point with band energies, 3 runs (9 atoms, 81 k-points, bands at 50 k-points): 12 to 13 s each on 4 vCPUs (AMD EPYC), summing to 38 s.", "Together these used 27 vCPU-minutes."]}}